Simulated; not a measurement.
{"formula": "MnAu5", "space_group": "P4/mmm", "property": "orbital make-up of the electronic states", "method": {"name": "r²SCAN, with Löwdin's projections of the states", "program": "our DFT code", "known_error": "In our tests on 61 crystals, our DFT code and VASP agreed within 0.05 eV on a centre and 1 point on a share nine times in ten, but another choice of orbitals often changes a share by 10 to 60% of itself, and typically moves a centre by 0.1 eV, or by 0.3 for an early metal's d and 0.7 for a metal's p."}, "notes": ["Our DFT code projects the states on free atoms' orbitals, made orthogonal by Löwdin's method, and our own script averages over energy, so counts and shares are approximate.", "A shell's centre is the mean energy of the middle 80% of its filled states, over all its element's atoms, and its marks are the means around their 10% and 90% points. Its count includes its share of the bonds, so a formally empty shell has one too.", "Energies are from the Fermi level, and states are counted down to −12 eV. A shell may have gaps between its marks, so its centre is a mean and needn't be a level. Weight in a distant band can pull a mark far out, and the centre too.", "Densities of states are of both spins, and are converged to about 5%, except beside narrow peaks and in dips. Those at the Fermi level are averaged over about 0.1 eV, so beside a steep edge they take in its tail.", "These states are calculated without spin–orbit coupling, which would split Au 5d.", "The remaining notes are on the crystal's structure and ground state.", "r²SCAN can give a metal moments that are too large, or that the real one lacks, and can choose the wrong order."], "caution": "Some of these results are doubtful; see the notes after them.", "values": {"filled_shells": {"Mn 3d": {"electrons_per_atom": 5.5, "centre_eV": -3.38, "lower_mark_eV": -5.6, "upper_mark_eV": -1.8}, "Au 5d": {"electrons_per_atom": 9.8, "centre_eV": -4.45, "lower_mark_eV": -6.4, "upper_mark_eV": -2.4}}, "states_at_the_fermi_level_per_eV_per_atom": 0.31, "mean_states_per_eV_per_atom_in_ranges_from_the_fermi_level": {"−1.5 to 0 eV": 0.31, "−0.3 to 0 eV": 0.3, "0 to 0.3 eV": 0.33, "0 to 1.5 eV": 0.37}, "shares_at_the_fermi_level_percent": {"Au 5d": 21, "Mn 3d": 17, "the rest": 62}, "states_at_the_fermi_level_per_eV_per_atom_of_its_element": {"Mn 3d": 0.31, "Au 5d": 0.079}}, "structure": {"cell": {"a": 2.993, "c": 11.528}, "sites": [["Mn", "1a", 0, 0, 0], ["Au", "1d", 0.5, 0.5, 0.5], ["Au", "2g", 0, 0, 0.3294], ["Au", "2h", 0.5, 0.5, 0.1536]], "relaxed_in": "r²SCAN", "starting_structure": "a calculated one from the Alexandria database"}, "ground_state": {"method": "r²SCAN", "program": "our DFT code", "energy_above_hull_meV_per_atom": 45, "magnetic_order": "ferromagnetic", "kind_of_order_is_decided_in_this_method": false}, "notes_on_the_results": {"notes": ["Within 1.5 eV of the Fermi level the density of states, per eV and atom and averaged over about 0.1 eV, is highest (0.47) at +1.15 eV. Within 1.5 eV of the Fermi level it is lowest (0.29) at −0.35 eV.", "The rest of the states lies in shells that aren't named, such as most elements' outer s, or in no orbital, as between the atoms. At the Fermi level it is so large that the named shells are a poor description. Most metals' empty p shells aren't projected on, so their neighbours' counts and shares take in part of that weight.", "The remaining notes are on the crystal's structure and ground state.", "Started from a learned potential's guess instead, DFT relaxes the crystal into another form, with space group P4/mmm and 17.38 Å³ per atom, which is 21 meV per atom lower.", "Another structure of this formula, one from Alexandria in space group Pmmn, lies 31 meV per atom below the crystal.", "The magnetic order is undecided, since the lowest states are too close to rank with confidence.", "The magnetic order is in doubt, since the runs that ranked the orders may have filled the orbitals differently."]}, "run_times": {"this_property": ["Our DFT code, r²SCAN single point with density of states (6 atoms, 432 k-points, 2,904-point k-mesh for the density of states, spin-polarised): 36 s on 16 vCPUs (Intel Xeon)."]}}